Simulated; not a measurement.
{"material": "amorphous Y₀.₇Sc₀.₃O₁.₀₉N₀.₂₇ on Ge", "family": "amorphous insulators on silicon, germanium and other cubic channels", "design": {"channel": "Ge", "host": "Y", "guest": "Sc", "share": 0.3, "nitrogen": 0.2}, "what": "one periodic stack of amorphous Y₀.₇Sc₀.₃O₁.₀₉N₀.₂₇ and Ge(001), with two interfaces", "formula": "Sc16Y37Ge88N17O70", "method": "A stack is periodic, with two abrupt interfaces on Ge(001), and has no native oxide, interlayer, hydrogen or fixed charge. The insulator has just enough extra anions to take the electrons of the faces' cut bonds. The insulator was melted and quenched between the faces by the learned potential PET-MAD, with every mass set to 25 u, under restraints that keep the channel whole, its back bonds free of anions, the anions apart and the film unpolarised. Then r²SCAN relaxed it for up to about eight steps at one k-point, with the channel's inner planes held, and lined up the two sides by the potentials at their atoms. The insulator's edges are medians over 6 cells of the glass alone, which PET-MAD quenched and r²SCAN relaxed. They are from PBE0 with 1/ε∞ of exact exchange, in one snapshot of PET-MAD's zero-point and 300 K vibrations. The channel's edges are HSE06's at r²SCAN's lattice, with the valence edge raised as spin–orbit coupling raises r²SCAN's. The code is our DFT code, but for the channel's lattice and spin–orbit shift and the glass's ε∞, which are VASP's.", "check_against_measurements": {"summary": "This method failed its check, against internal photoemission from one group on 12 channels and photoemission from seven groups on silicon. Between channels, a change in the insulator's conduction edge over the channel's valence edge was 0.68 eV off (root mean square), where 0.5 was allowed and predicting no change gives 0.70. A change of insulator was 0.69 eV off for electrons, against 0.64, and 0.87 for holes, against 0.92. Without silica, both were about twice as far off as predicting no change. Against internal photoemission, the conduction edges of insulators other than silica lay 0.5 eV too low on silicon, on average, and 0.5 eV too high on germanium. Barriers for holes were 0.7 eV too high on average, and Al₂O₃'s and HfO₂'s on silicon 0.9 to 2.3 eV too high. Nine of the alloy channels weren't compared, SiGe among them. The channel's gap, which the barrier for electrons subtracts, is unchecked, as are the density, the permittivity and the bonds.", "properties": {}}, "caveats": ["The potential feels no long-range field, and it sets where the ions near the interface end up, and so the interface's dipole. Melting eight pairs again in r²SCAN moved their mean barriers by up to 0.7 eV, and the standard errors leave that out.", "A stack has a gap if r²SCAN gives it over 0.3 eV at its one k-point. The others are averaged in, and the mean is unsound if they are the majority.", "By our own rule, a cell is partly crystallised if its cations' strongest Bragg peak is over half a perfect crystal's. Glassy ones have 0.15 to 0.4 of it, and some lie between.", "The hybrid's gaps of these glasses can miss those of real films by about 2 eV either way. Silica's is 9.9 eV against a measured 8.9 (Afanas'ev and Stesmans, 2000)."], "this_stack": {"electron_barrier_ev": 1.455, "hole_barrier_ev": 2.113, "r2scan_gap_at_one_k_point_ev": 0.131}, "mean_of_all_stacks": {"electron_barrier_ev": 1.986, "hole_barrier_ev": 1.583, "percent_with_a_gap": 50.0}, "partly_crystallised": false, "strongest_bragg_peak_of_the_cations": 0.299, "mean_atom_of_the_channel_faces": {"bonds_to_insulator_anions": 1.688, "bonds_to_insulator_cations": 0.0, "bonds_along_the_face": 0.25, "share_with_under_four_bonds": 0.062}, "largest_force_left_ev_angstrom": 0.275, "quench_ps": 13.8, "structure_from_learned_potential": {"lattice_angstrom": [[11.361, 0.0, 0.0], [0.0, 11.361, 0.0], [0.0, 0.0, 32.097]], "sites_fractional": [["Ge", 0.9837, 0.9917, 0.4464], ["Ge", 0.2401, 0.2601, 0.4375], ["Ge", 0.0216, 0.5317, 0.4384], ["Ge", 0.2362, 0.7357, 0.4535], ["Ge", 0.5239, 0.0345, 0.4461], ["Ge", 0.6982, 0.2134, 0.4443], ["Ge", 0.4805, 0.4728, 0.441], ["Ge", 0.7659, 0.7773, 0.4412], ["Ge", 0.1181, 0.3854, 0.3939], ["Ge", 0.3724, 0.1218, 0.3996], ["Ge", 0.13, 0.8703, 0.4032], ["Ge", 0.3677, 0.6295, 0.4024], ["Ge", 0.6198, 0.3656, 0.3966], ["Ge", 0.8651, 0.1295, 0.4027], ["Ge", 0.6233, 0.8891, 0.3995], ["Ge", 0.8731, 0.6342, 0.3974], ["Ge", 0.9939, 0.2492, 0.3553], ["Ge", 0.2475, 0.9959, 0.356], ["Ge", 0.0022, 0.7549, 0.3546], ["Ge", 0.255, 0.5038, 0.3534], ["Ge", 0.4939, 0.2457, 0.3529], ["Ge", 0.7521, 0.0031, 0.3542], ["Ge", 0.499, 0.7509, 0.3573], ["Ge", 0.7493, 0.4989, 0.3556], ["Ge", 0.125, 0.125, 0.3097], ["Ge", 0.375, 0.375, 0.3097], ["Ge", 0.125, 0.625, 0.3097], ["Ge", 0.375, 0.875, 0.3097], ["Ge", 0.625, 0.125, 0.3097], ["Ge", 0.875, 0.375, 0.3097], ["Ge", 0.625, 0.625, 0.3097], ["Ge", 0.875, 0.875, 0.3097], ["Ge", 0.0, 0.0, 0.2655], ["Ge", 0.25, 0.25, 0.2655], ["Ge", 0.0, 0.5, 0.2655], ["Ge", 0.25, 0.75, 0.2655], ["Ge", 0.5, 0.0, 0.2655], ["Ge", 0.75, 0.25, 0.2655], ["Ge", 0.5, 0.5, 0.2655], ["Ge", 0.75, 0.75, 0.2655], ["Ge", 0.125, 0.375, 0.2212], ["Ge", 0.375, 0.125, 0.2212], ["Ge", 0.125, 0.875, 0.2212], ["Ge", 0.375, 0.625, 0.2212], ["Ge", 0.625, 0.375, 0.2212], ["Ge", 0.875, 0.125, 0.2212], ["Ge", 0.625, 0.875, 0.2212], ["Ge", 0.875, 0.625, 0.2212], ["Ge", 0.0, 0.25, 0.177], ["Ge", 0.25, 0.0, 0.177], ["Ge", 0.0, 0.75, 0.177], ["Ge", 0.25, 0.5, 0.177], ["Ge", 0.5, 0.25, 0.177], ["Ge", 0.75, 0.0, 0.177], ["Ge", 0.5, 0.75, 0.177], ["Ge", 0.75, 0.5, 0.177], ["Ge", 0.125, 0.125, 0.1327], ["Ge", 0.375, 0.375, 0.1327], ["Ge", 0.125, 0.625, 0.1327], ["Ge", 0.375, 0.875, 0.1327], ["Ge", 0.625, 0.125, 0.1327], ["Ge", 0.875, 0.375, 0.1327], ["Ge", 0.625, 0.625, 0.1327], ["Ge", 0.875, 0.875, 0.1327], ["Ge", 0.9994, 0.9972, 0.0883], ["Ge", 0.2549, 0.2511, 0.0872], ["Ge", 0.0042, 0.4951, 0.0872], ["Ge", 0.2474, 0.7574, 0.0871], ["Ge", 0.5043, 0.9923, 0.0861], ["Ge", 0.7479, 0.2538, 0.0872], ["Ge", 0.4982, 0.4962, 0.0874], ["Ge", 0.7512, 0.7527, 0.0875], ["Ge", 0.144, 0.3866, 0.0414], ["Ge", 0.3798, 0.121, 0.0432], ["Ge", 0.115, 0.8739, 0.0403], ["Ge", 0.377, 0.6312, 0.0448], ["Ge", 0.6198, 0.3724, 0.0397], ["Ge", 0.8752, 0.1239, 0.0459], ["Ge", 0.6332, 0.8714, 0.0376], ["Ge", 0.8696, 0.6173, 0.0452], ["Ge", 0.021, 0.2394, 0.0069], ["Ge", 0.2249, 0.0264, 0.0002], ["Ge", 0.0046, 0.7181, 0.9979], ["Ge", 0.2359, 0.5502, 0.9944], ["Ge", 0.5208, 0.2177, 0.9947], ["Ge", 0.7471, 0.0241, 0.9939], ["Ge", 0.5556, 0.684, 0.0041], ["Ge", 0.7244, 0.5268, 0.9964], ["N", 0.7664, 0.5031, 0.9422], ["O", 0.0122, 0.0552, 0.6826], ["Sc", 0.3907, 0.3179, 0.6788], ["Sc", 0.1762, 0.4958, 0.8502], ["O", 0.3043, 0.9473, 0.7454], ["Y", 0.0417, 0.0098, 0.8206], ["Y", 0.1554, 0.1285, 0.6421], ["O", 0.3386, 0.4502, 0.7251], ["O", 0.0804, 0.6438, 0.8559], ["O", 0.7492, 0.3034, 0.5754], ["O", 0.4575, 0.9695, 0.4899], ["Y", 0.9003, 0.1509, 0.7306], ["O", 0.7484, 0.379, 0.8047], ["Sc", 0.0939, 0.1702, 0.5413], ["N", 0.078, 0.3348, 0.6519], ["Y", 0.5028, 0.5754, 0.7101], ["Sc", 0.7071, 0.012, 0.776], ["Y", 0.1093, 0.7878, 0.6175], ["O", 0.3159, 0.5922, 0.834], ["O", 0.0021, 0.1137, 0.5957], ["O", 0.1233, 0.1382, 0.9814], ["O", 0.4824, 0.2324, 0.5388], ["N", 0.9239, 0.3917, 0.8657], ["N", 0.0435, 0.8432, 0.7824], ["O", 0.7079, 0.1705, 0.7426], ["O", 0.8841, 0.8702, 0.4652], ["Y", 0.7647, 0.2824, 0.9394], ["O", 0.0137, 0.3305, 0.5564], ["Y", 0.8283, 0.5044, 0.7042], ["O", 0.6975, 0.866, 0.8131], ["Y", 0.5157, 0.9289, 0.8403], ["Y", 0.136, 0.3221, 0.7324], ["Y", 0.9045, 0.283, 0.6166], ["N", 0.4358, 0.9529, 0.5869], ["O", 0.8236, 0.4576, 0.6381], ["O", 0.1675, 0.8431, 0.5537], ["O", 0.5143, 0.9337, 0.6898], ["O", 0.0778, 0.7512, 0.6918], ["Sc", 0.3621, 0.446, 0.7909], ["Y", 0.6038, 0.3293, 0.7617], ["N", 0.5251, 0.4673, 0.4951], ["Y", 0.1306, 0.4597, 0.5967], ["O", 0.2974, 0.4756, 0.5664], ["O", 0.8429, 0.6405, 0.8719], ["O", 0.9529, 0.2981, 0.9614], ["O", 0.3346, 0.5249, 0.9522], ["O", 0.9274, 0.7502, 0.9495], ["Y", 0.3849, 0.8539, 0.6487], ["O", 0.8067, 0.6881, 0.6755], ["O", 0.4938, 0.2253, 0.7151], ["O", 0.0888, 0.1244, 0.7598], ["O", 0.3494, 0.3737, 0.4503], ["O", 0.8652, 0.0982, 0.8026], ["Y", 0.3738, 0.1291, 0.7577], ["O", 0.022, 0.034, 0.5], ["N", 0.1061, 0.6175, 0.9731], ["O", 0.7873, 0.5413, 0.5424], ["O", 0.3965, 0.4163, 0.8781], ["Sc", 0.8693, 0.3969, 0.5232], ["Y", 0.2133, 0.6064, 0.6924], ["O", 0.1387, 0.4283, 0.9089], ["N", 0.4348, 0.2798, 0.7994], ["O", 0.8357, 0.9811, 0.9501], ["O", 0.6537, 0.4379, 0.7028], ["O", 0.6577, 0.3102, 0.884], ["O", 0.2452, 0.2218, 0.8909], ["O", 0.5544, 0.736, 0.6337], ["Y", 0.1336, 0.9384, 0.7224], ["O", 0.2745, 0.6791, 0.6301], ["N", 0.9262, 0.8839, 0.8679], ["O", 0.5272, 0.7094, 0.9494], ["O", 0.9371, 0.3528, 0.7366], ["Y", 0.2584, 0.7814, 0.8257], ["Y", 0.9096, 0.7765, 0.7317], ["Y", 0.0409, 0.2526, 0.9003], ["Y", 0.6149, 0.8569, 0.5822], ["O", 0.2643, 0.2022, 0.6963], ["O", 0.2356, 0.9721, 0.8358], ["Y", 0.6226, 0.1002, 0.6826], ["Y", 0.8472, 0.6368, 0.6045], ["Y", 0.9835, 0.8523, 0.53], ["O", 0.4461, 0.7836, 0.8016], ["O", 0.5784, 0.4769, 0.5762], ["N", 0.6468, 0.136, 0.9722], ["N", 0.9238, 0.8377, 0.5981], ["Sc", 0.785, 0.2307, 0.8387], ["O", 0.604, 0.6259, 0.8654], ["O", 0.6469, 0.1088, 0.8368], ["O", 0.496, 0.7178, 0.5474], ["O", 0.7458, 0.2907, 0.4907], ["O", 0.0744, 0.054, 0.8942], ["O", 0.4347, 0.0517, 0.8865], ["O", 0.1122, 0.6357, 0.4663], ["Sc", 0.9864, 0.9186, 0.9231], ["O", 0.2006, 0.2383, 0.4917], ["O", 0.6877, 0.9547, 0.6342], ["Sc", 0.4529, 0.8532, 0.7442], ["Y", 0.9431, 0.4527, 0.798], ["O", 0.3653, 0.7193, 0.7088], ["Sc", 0.6241, 0.6024, 0.5219], ["O", 0.4626, 0.4687, 0.6516], ["Sc", 0.9441, 0.7387, 0.8303], ["O", 0.5287, 0.5195, 0.7754], ["O", 0.245, 0.1792, 0.5787], ["Y", 0.7211, 0.7255, 0.9164], ["N", 0.819, 0.8198, 0.5704], ["Sc", 0.2549, 0.0495, 0.8917], ["Y", 0.4839, 0.2342, 0.866], ["O", 0.5035, 0.2192, 0.6331], ["Y", 0.4644, 0.8987, 0.9347], ["O", 0.3695, 0.801, 0.8849], ["Sc", 0.6713, 0.8229, 0.6817], ["O", 0.2108, 0.9412, 0.6519], ["Y", 0.4279, 0.6112, 0.8933], ["N", 0.135, 0.4328, 0.6686], ["N", 0.6252, 0.8847, 0.8995], ["O", 0.0303, 0.6144, 0.5949], ["Y", 0.7302, 0.4794, 0.8667], ["O", 0.4428, 0.2705, 0.9514], ["O", 0.601, 0.7343, 0.7318], ["Y", 0.3473, 0.3546, 0.5194], ["N", 0.1537, 0.4265, 0.7921], ["Y", 0.8735, 0.9991, 0.6388], ["Y", 0.3553, 0.8574, 0.5315], ["Y", 0.7669, 0.9949, 0.8769], ["Sc", 0.6196, 0.3381, 0.5343], ["Y", 0.4304, 0.5878, 0.5979], ["O", 0.277, 0.9697, 0.9523], ["O", 0.8512, 0.1693, 0.8929], ["Y", 0.6445, 0.6829, 0.7962], ["Y", 0.9791, 0.5531, 0.9151], ["N", 0.8517, 0.6263, 0.7742], ["O", 0.7942, 0.1789, 0.6591], ["O", 0.9595, 0.4449, 0.4766], ["N", 0.7869, 0.9407, 0.7167], ["Y", 0.6376, 0.3802, 0.6316], ["Sc", 0.4223, 0.1312, 0.5852], ["O", 0.5222, 0.0067, 0.7731], ["O", 0.6889, 0.7163, 0.4823], ["Sc", 0.3063, 0.3612, 0.9252]]}, "structure_after_r2scan": {"lattice_angstrom": [[11.361, 0.0, 0.0], [0.0, 11.361, 0.0], [0.0, 0.0, 32.097]], "sites_fractional": [["Ge", 0.9864, 0.9904, 0.4455], ["Ge", 0.245, 0.2644, 0.4375], ["Ge", 0.0257, 0.5329, 0.4377], ["Ge", 0.2403, 0.7387, 0.4525], ["Ge", 0.5276, 0.0369, 0.4463], ["Ge", 0.6998, 0.2138, 0.4438], ["Ge", 0.4841, 0.475, 0.4402], ["Ge", 0.7687, 0.7779, 0.4419], ["Ge", 0.12, 0.3852, 0.3939], ["Ge", 0.3736, 0.123, 0.4002], ["Ge", 0.1311, 0.871, 0.4024], ["Ge", 0.3716, 0.6308, 0.402], ["Ge", 0.6213, 0.367, 0.3964], ["Ge", 0.8671, 0.129, 0.4029], ["Ge", 0.6261, 0.8891, 0.4001], ["Ge", 0.8743, 0.6343, 0.3981], ["Ge", 0.9949, 0.2494, 0.3549], ["Ge", 0.2485, 0.9979, 0.3554], ["Ge", 0.002, 0.7556, 0.3542], ["Ge", 0.2576, 0.5045, 0.3533], ["Ge", 0.4947, 0.2469, 0.3528], ["Ge", 0.7529, 0.0031, 0.3539], ["Ge", 0.5012, 0.7521, 0.3565], ["Ge", 0.7505, 0.4997, 0.3551], ["Ge", 0.125, 0.125, 0.3097], ["Ge", 0.375, 0.375, 0.3097], ["Ge", 0.125, 0.625, 0.3097], ["Ge", 0.375, 0.875, 0.3097], ["Ge", 0.625, 0.125, 0.3097], ["Ge", 0.875, 0.375, 0.3097], ["Ge", 0.625, 0.625, 0.3097], ["Ge", 0.875, 0.875, 0.3097], ["Ge", 0.0, 0.0, 0.2655], ["Ge", 0.25, 0.25, 0.2655], ["Ge", 0.0, 0.5, 0.2655], ["Ge", 0.25, 0.75, 0.2655], ["Ge", 0.5, 0.0, 0.2655], ["Ge", 0.75, 0.25, 0.2655], ["Ge", 0.5, 0.5, 0.2655], ["Ge", 0.75, 0.75, 0.2655], ["Ge", 0.125, 0.375, 0.2212], ["Ge", 0.375, 0.125, 0.2212], ["Ge", 0.125, 0.875, 0.2212], ["Ge", 0.375, 0.625, 0.2212], ["Ge", 0.625, 0.375, 0.2212], ["Ge", 0.875, 0.125, 0.2212], ["Ge", 0.625, 0.875, 0.2212], ["Ge", 0.875, 0.625, 0.2212], ["Ge", 0.0, 0.25, 0.177], ["Ge", 0.25, 0.0, 0.177], ["Ge", 0.0, 0.75, 0.177], ["Ge", 0.25, 0.5, 0.177], ["Ge", 0.5, 0.25, 0.177], ["Ge", 0.75, 0.0, 0.177], ["Ge", 0.5, 0.75, 0.177], ["Ge", 0.75, 0.5, 0.177], ["Ge", 0.125, 0.125, 0.1327], ["Ge", 0.375, 0.375, 0.1327], ["Ge", 0.125, 0.625, 0.1327], ["Ge", 0.375, 0.875, 0.1327], ["Ge", 0.625, 0.125, 0.1327], ["Ge", 0.875, 0.375, 0.1327], ["Ge", 0.625, 0.625, 0.1327], ["Ge", 0.875, 0.875, 0.1327], ["Ge", 0.9994, 0.9969, 0.0886], ["Ge", 0.2551, 0.2508, 0.0874], ["Ge", 0.0044, 0.4954, 0.0875], ["Ge", 0.2477, 0.7569, 0.0873], ["Ge", 0.5032, 0.9934, 0.0862], ["Ge", 0.7475, 0.2529, 0.0873], ["Ge", 0.4979, 0.4957, 0.0878], ["Ge", 0.7519, 0.7513, 0.0878], ["Ge", 0.1435, 0.3853, 0.0413], ["Ge", 0.3789, 0.1217, 0.0427], ["Ge", 0.1132, 0.8723, 0.04], ["Ge", 0.3767, 0.6302, 0.0452], ["Ge", 0.6181, 0.3701, 0.0398], ["Ge", 0.8741, 0.1225, 0.0459], ["Ge", 0.6318, 0.8708, 0.0381], ["Ge", 0.8693, 0.6157, 0.0453], ["Ge", 0.0205, 0.238, 0.0074], ["Ge", 0.2235, 0.0249, 0.0009], ["Ge", 0.0049, 0.7136, 0.9982], ["Ge", 0.2362, 0.5481, 0.9952], ["Ge", 0.5208, 0.2164, 0.9939], ["Ge", 0.7457, 0.0221, 0.9945], ["Ge", 0.5549, 0.6832, 0.0048], ["Ge", 0.7233, 0.524, 0.9975], ["N", 0.7638, 0.4993, 0.9432], ["O", 0.0118, 0.0479, 0.6825], ["Sc", 0.3952, 0.3084, 0.6804], ["Sc", 0.1813, 0.4916, 0.8524], ["O", 0.3043, 0.94, 0.7454], ["Y", 0.0415, 0.0051, 0.8222], ["Y", 0.1553, 0.1137, 0.6418], ["O", 0.3332, 0.4404, 0.7252], ["O", 0.0772, 0.6343, 0.8566], ["O", 0.7479, 0.299, 0.5768], ["O", 0.4642, 0.9714, 0.4907], ["Y", 0.9, 0.1462, 0.7307], ["O", 0.7501, 0.3725, 0.8046], ["Sc", 0.0984, 0.1714, 0.541], ["N", 0.081, 0.3381, 0.6524], ["Y", 0.5004, 0.5669, 0.7119], ["Sc", 0.7086, 0.0081, 0.7775], ["Y", 0.1108, 0.784, 0.6176], ["O", 0.3153, 0.5923, 0.8335], ["O", 0.0029, 0.1106, 0.5949], ["O", 0.1225, 0.1371, 0.9816], ["O", 0.4851, 0.2358, 0.5404], ["N", 0.9188, 0.3835, 0.8669], ["N", 0.0429, 0.8394, 0.7829], ["O", 0.7087, 0.1654, 0.7427], ["O", 0.8883, 0.8703, 0.4657], ["Y", 0.7642, 0.2785, 0.9402], ["O", 0.0133, 0.3288, 0.5569], ["Y", 0.8233, 0.5004, 0.7073], ["O", 0.6996, 0.8604, 0.8136], ["Y", 0.5167, 0.9254, 0.8418], ["Y", 0.1386, 0.314, 0.7368], ["Y", 0.9003, 0.2773, 0.6156], ["N", 0.4362, 0.9535, 0.588], ["O", 0.8282, 0.4509, 0.6402], ["O", 0.1684, 0.8439, 0.554], ["O", 0.5147, 0.9278, 0.6914], ["O", 0.0793, 0.7443, 0.6929], ["Sc", 0.3636, 0.4394, 0.794], ["Y", 0.6023, 0.3199, 0.7638], ["N", 0.53, 0.4686, 0.4947], ["Y", 0.1323, 0.4571, 0.5939], ["O", 0.3, 0.4769, 0.5664], ["O", 0.8405, 0.6349, 0.872], ["O", 0.952, 0.2959, 0.9618], ["O", 0.3333, 0.5213, 0.9525], ["O", 0.927, 0.7446, 0.9496], ["Y", 0.3873, 0.8514, 0.6493], ["O", 0.8053, 0.6823, 0.676], ["O", 0.4906, 0.2138, 0.7177], ["O", 0.0943, 0.1212, 0.7598], ["O", 0.3524, 0.3792, 0.4499], ["O", 0.8678, 0.0958, 0.8021], ["Y", 0.3727, 0.1196, 0.761], ["O", 0.0269, 0.0373, 0.4991], ["N", 0.1072, 0.6149, 0.973], ["O", 0.7884, 0.5373, 0.5435], ["O", 0.382, 0.4155, 0.8768], ["Sc", 0.8726, 0.3971, 0.5219], ["Y", 0.2149, 0.6083, 0.6931], ["O", 0.1356, 0.4222, 0.9101], ["N", 0.433, 0.2726, 0.8015], ["O", 0.8358, 0.9758, 0.9514], ["O", 0.65, 0.4295, 0.7035], ["O", 0.6563, 0.3046, 0.8845], ["O", 0.2463, 0.2159, 0.8932], ["O", 0.5538, 0.734, 0.6339], ["Y", 0.1322, 0.9338, 0.7241], ["O", 0.2766, 0.6773, 0.6313], ["N", 0.9277, 0.8787, 0.8689], ["O", 0.5257, 0.7052, 0.9499], ["O", 0.9427, 0.3505, 0.7367], ["Y", 0.2597, 0.7794, 0.8261], ["Y", 0.909, 0.772, 0.7331], ["Y", 0.0397, 0.2458, 0.9016], ["Y", 0.6165, 0.8572, 0.5825], ["O", 0.2599, 0.2019, 0.6927], ["O", 0.2378, 0.9716, 0.8352], ["Y", 0.623, 0.094, 0.684], ["Y", 0.847, 0.6348, 0.6063], ["Y", 0.9842, 0.8623, 0.5313], ["O", 0.4486, 0.7787, 0.8028], ["O", 0.581, 0.4783, 0.5768], ["N", 0.6463, 0.1333, 0.9717], ["N", 0.9294, 0.8289, 0.5986], ["Sc", 0.7874, 0.2261, 0.84], ["O", 0.6017, 0.6195, 0.8662], ["O", 0.6495, 0.102, 0.8373], ["O", 0.4967, 0.7186, 0.5479], ["O", 0.7488, 0.2898, 0.4907], ["O", 0.0749, 0.0474, 0.8951], ["O", 0.4356, 0.0462, 0.8881], ["O", 0.1193, 0.6351, 0.4645], ["Sc", 0.986, 0.9126, 0.9247], ["O", 0.2076, 0.2416, 0.4923], ["O", 0.6839, 0.9527, 0.6358], ["Sc", 0.4534, 0.847, 0.7454], ["Y", 0.9449, 0.4492, 0.8002], ["O", 0.3634, 0.7122, 0.7104], ["Sc", 0.6255, 0.6039, 0.5227], ["O", 0.4595, 0.4649, 0.6522], ["Sc", 0.9438, 0.7338, 0.8318], ["O", 0.526, 0.511, 0.7765], ["O", 0.2451, 0.1797, 0.5806], ["Y", 0.7202, 0.7186, 0.9175], ["N", 0.8215, 0.8282, 0.574], ["Sc", 0.2548, 0.0437, 0.8927], ["Y", 0.4803, 0.2307, 0.8699], ["O", 0.5066, 0.2173, 0.6349], ["Y", 0.4646, 0.8945, 0.9362], ["O", 0.3671, 0.7984, 0.8857], ["Sc", 0.67, 0.8174, 0.6833], ["O", 0.2113, 0.9348, 0.6526], ["Y", 0.4263, 0.6093, 0.894], ["N", 0.1284, 0.4267, 0.6678], ["N", 0.6249, 0.8786, 0.9006], ["O", 0.0314, 0.6074, 0.5991], ["Y", 0.7291, 0.4731, 0.8674], ["O", 0.4477, 0.2696, 0.949], ["O", 0.5994, 0.726, 0.7327], ["Y", 0.3541, 0.3596, 0.5188], ["N", 0.1537, 0.4201, 0.7946], ["Y", 0.8696, 0.9909, 0.6391], ["Y", 0.3578, 0.8599, 0.5314], ["Y", 0.7665, 0.9887, 0.8787], ["Sc", 0.6234, 0.3394, 0.5343], ["Y", 0.4334, 0.5885, 0.5989], ["O", 0.2778, 0.9673, 0.9532], ["O", 0.8512, 0.1629, 0.8944], ["Y", 0.6436, 0.6789, 0.798], ["Y", 0.9778, 0.5466, 0.9162], ["N", 0.8508, 0.6196, 0.7735], ["O", 0.7978, 0.1732, 0.6596], ["O", 0.9682, 0.4485, 0.4778], ["N", 0.7856, 0.9366, 0.7166], ["Y", 0.6367, 0.3783, 0.6321], ["Sc", 0.4239, 0.1327, 0.5862], ["O", 0.5222, 0.001, 0.7742], ["O", 0.6951, 0.7202, 0.4847], ["Sc", 0.3018, 0.3579, 0.9268]]}, "definitions": "The barrier for holes is the channel's valence edge less the insulator's, and that for electrons is the insulator's conduction edge less the channel's. By our own rule, the glass's valence edge passes over one filled level for every 20 anions, which in oxides usually puts it 0.2 to 0.7 eV under the highest, and with nitrogen can put it further. Its conduction edge passes over up to as many empty levels that are spread over fewer than ten atoms.", "run_times": ["r²SCAN and HSE06 on the channel's crystal in our DFT code (8 atoms): 44 s on 16 vCPUs (Intel Xeon).", "melt, quench and vibrations of the glass with PET-MAD, 6 runs (104 atoms): 2,181 to 2,234 s each on 4 vCPUs (AMD EPYC).", "r²SCAN relaxation of the glass in our DFT code, 6 runs (104 atoms): 133 to 477 s each on 16 vCPUs (AMD EPYC, Intel Xeon).", "levels of the glass in our DFT code, once with HSE06 and twice with dielectric-dependent PBE0, 6 runs (104 atoms): 210 to 479 s each on 16 vCPUs (AMD EPYC, Intel Xeon).", "melt and quench of the insulator on the channel with PET-MAD, 10 runs (228 atoms): 838 to 1,680 s each on 16 vCPUs (AMD EPYC).", "r²SCAN relaxation of the stack in our DFT code, 10 runs (228 atoms): 310 to 1,048 s each on 16 vCPUs (AMD EPYC, Intel Xeon)."]}